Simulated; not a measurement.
{"formula": "Sc3Ir4Zn", "space_group": "P4/mmm", "property": "electric field gradients and quadrupole couplings", "method": {"name": "r²SCAN", "program": "dft", "known_error": "In our tests on 74 crystals, 83 quadrupole couplings of various elements lay typically 10% from the measured ones, and within 25% four times in five, though small ones can be far off."}, "notes": ["Spin–orbit coupling is left out, which can move the gradients at and beside Ir. In our tests it moved some heavy elements' by next to nothing, and Bi's in Bi₂Se₃ by over half."], "caution": "Some of these results are doubtful; see the notes after them.", "values": {"sites": null}, "structure": {"cell": {"a": 3.179, "c": 12.484}, "sites": [["Sc", "1a", 0, 0, 0], ["Sc", "2g", 0, 0, 0.261], ["Ir", "2h", 0.5, 0.5, 0.1288], ["Ir", "2h", 0.5, 0.5, 0.3865], ["Zn", "1b", 0, 0, 0.5]], "relaxed_in": "r²SCAN", "starting_structure": "a calculated one from the Alexandria database"}, "ground_state": {"method": "r²SCAN", "program": "dft", "energy_above_hull_meV_per_atom": 3, "magnetic_order": "none"}, "notes_on_the_results": {"notes": ["The gradients are for atoms at rest. Vzz is the tensor's principal value of largest size, in 10²¹ V/m², and η its asymmetry. C_Q is the size of eQVzz/h, for ¹⁹¹Ir, which has spin 3/2 and Q = +816 mb (Stone, IAEA, INDC(NDS)-0833, 2021). A site's number counts its element's sites in the structure's order. None is given as a value, since a gradient at Ir didn't settle.", "The gradient at Ir1 didn't settle, since its Vzz of about +1.69 changes by 0.56 on a coarser mesh of k-points.", "At Ir2, Vzz = −7.80 along c (towards a neighbouring Ir) and η = 0, so ¹⁹¹Ir has C_Q = 154 MHz and its NQR line at 77.0 MHz.", "By Löwdin's projections, Ir2's d orbitals hold 8.26 electrons, and dxy + dx²−y² − (dxz + dyz)/2 − dz² is −0.02, with z along the axis of Vzz. These counts move charge from anions to cations, so they compare only between sites with like neighbours, and to about 0.03 electron. A positive imbalance makes Vzz more positive, but uneven p orbitals, which aren't counted, often outweigh it.", "Vzz at other sites: Sc1 −0.10, Sc2 +0.25, Zn −0.81.", "At another element's site that isn't called unsure, a coarser mesh of k-points may change the gradient by up to a quarter, or by 0.04 × 10²¹ V/m² where it is small."]}, "run_times": {"this_property": ["r²SCAN single point with electric field gradients (8 atoms, 3,240 k-points, 800 eV cutoff): 46 s on 16 vCPUs (AMD EPYC).", "r²SCAN single point with electric field gradients (8 atoms, 1,452 k-points, 800 eV cutoff): 1.8 min on 4 vCPUs (AMD EPYC).", "r²SCAN single point (8 atoms, 676 k-points): 26 s on 4 vCPUs (AMD EPYC).", "Together these used 21 vCPU-minutes."]}}